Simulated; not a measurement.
{"formula": "Zr2Ni", "space_group": "I4/mcm", "property": "sound speeds, the Debye temperature, and rough estimates of the thermal conductivity", "method": {"name": "Christoffel's equation for sound, starting from the crystal as relaxed in revTPSS", "program": "VASP 6.6.1", "run_in": "revTPSS", "by_quantity": ["Debye temperature, longitudinal speed of sound, transverse speed of sound: revTPSS, from the elastic constants"], "in_general": "The elastic constants, from strained cells in the ground state's own method, give the speeds and the Debye temperature. Cahill's model gives the conductivity of a glass, and Slack's formula a rough one for the crystal, with no scattering calculated and the anharmonicity guessed from Poisson's ratio. In our test on 51 measured crystals, with r²SCAN's elastic constants, Slack's was typically off by a factor of 2.6, either way. The ground state's own program gives the stresses. Our own scripts fit the elastic constants to them, and apply the published formulas."}, "values": {"longitudinal_sound_speed_of_a_polycrystal_in_km/s": 4.7, "shear_sound_speed_of_a_polycrystal_in_km/s": 1.87, "Debye_mean_of_the_sound_speeds_in_km/s": 2.09, "highest_sound_speed_in_any_direction_in_km/s": 4.89, "lowest_sound_speed_in_any_direction_in_km/s": 1.31, "acoustic_impedance_of_a_polycrystal_in_MRayl": 35.1, "Debye_temperature_from_the_elastic_constants_in_K": 238, "least_lattice_thermal_conductivity_at_300_K_by_Cahill's_model_in_W/(m_K)": 0.64, "lattice_thermal_conductivity_at_300_K_by_Slack's_formula_in_W/(m_K)": null}, "structure": {"cell": {"a": 6.445, "c": 5.165}, "sites": [["Zr", "8h", 0.1635, 0.6635, 0], ["Ni", "4a", 0, 0, 0.25]], "relaxed_in": "revTPSS", "starting_structure": "a measured one from the Crystallography Open Database"}, "notes_on_the_results": {"notes": ["Sound, from the elastic constants by VASP's revTPSS: in a polycrystal 4.70 km/s lengthwise and 1.87 in shear, from a bulk modulus of 130 GPa, a shear modulus of 26.2 GPa and a density of 7.47 g/cm³. Its acoustic impedance is 35.1 MRayl.", "The three waves' speeds in km/s are 4.89, 2.02 and 1.31 along a; 4.86, 2.02 and 2.02 along c. Over all directions they range from 1.31 to 4.89.", "Debye temperature: 238 K, from a mean speed of 2.09 km/s, which is over the single crystal's directions and weights the slowest waves most.", "Cahill's model gives 0.64 W/(m K) at 300 K for the conductivity that its lattice would have as a glass, which is roughly the least that it could have.", "In revTPSS it is a metal, whose electrons carry and scatter heat, so Slack's estimate is left out."]}, "run_times": {"this_calculation": ["The learned potential PET-OMat, finite-difference Hessian to precondition DFT's relaxation, 4 runs (6 atoms): 8 to 9 s each on 4 vCPUs (AMD EPYC), summing to 35 s.", "VASP, revTPSS relaxation in a fixed cell for the elastic constants, 4 runs (6 atoms, 13×13×13 k-mesh, 3 steps): 8.1 to 19 min each on 32 vCPUs, summing to 54 min.", "Together these used 29 vCPU-hours."]}}